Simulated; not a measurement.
{"formula": "Cu2MnGeSe4", "space_group": "I-42m", "property": "piezoelectric response", "method": {"name": "r²SCAN, from the Berry phases and stresses of strained cells, the Born charges and the vibrations at Γ, at 0 K, with those charges from Berry phases, and with the electronic permittivity in PBEsol+U (U = 3.9 eV on Mn), in its magnetic order and averaged over that order's domains", "program": "dft", "known_error": "In our tests of r²SCAN on three crystals like wurtzite, d₃₃ was 2 to 20% from the measured one, and a soft crystal's coefficients, or those whose electrons' and atoms' parts largely cancel, can be much further off; none of those tests was on a magnet."}, "notes": ["The coefficients are the independent ones of one structural domain, in Voigt's notation, with x along a and y in the plane of a and b. e is for a held strain, and d for a free crystal. Both change sign in the inverted crystal.", "The remaining notes are on the crystal's structure and ground state.", "r²SCAN can choose the wrong magnetic order, or give one to a crystal that really has none."], "caution": "Some of these results are doubtful; see the notes after them.", "values": {"largest_longitudinal_e_C_per_m2": null, "largest_longitudinal_d_pC_per_N": null, "largest_shear_d_pC_per_N": null, "size_of_hydrostatic_d_pC_per_N": null, "largest_longitudinal_g_mV_m_per_N": null, "largest_thickness_coupling_k2_percent": null, "largest_shear_thickness_coupling_k2_percent": null, "largest_clamped_film_e31f_C_per_m2": null, "largest_harvesting_figure_GPa": null, "e_C_per_m2": null, "d_pC_per_N": null}, "structure": {"cell": {"a": 5.68, "c": 11.065}, "sites": [["Cu", "4d", 0, 0.5, 0.25], ["Mn", "2a", 0, 0, 0], ["Ge", "2b", 0, 0, 0.5], ["Se", "8i", 0.2392, 0.2392, 0.3691]], "relaxed_in": "r²SCAN", "starting_structure": "a calculated one from the Alexandria database"}, "ground_state": {"method": "r²SCAN", "program": "dft", "energy_above_hull_meV_per_atom": 8, "magnetic_order": "antiferromagnetic"}, "notes_on_the_results": {"notes": ["Perturbation theory here doesn't take r²SCAN with spin, so the electronic permittivity, on which k² and g rest in part, is PBEsol+U's. HSE06 gave no electronic permittivity. The response to a field didn't converge with the k-points of our usual mesh, and no finer one was run. So PBEsol stood in for HSE06, with a U of 3.9 eV on Mn. In our tests PBEsol+U's value was 8 to 34% above HSE06's in seven magnets, and 81% in one with a narrow gap, so it doesn't compare well with another crystal's in HSE06.", "The numbers that follow are only as calculated, and are too unsure to count as results. In PBEsol+U the least direct gap is only 0.10 eV, under our limit of 0.3 eV, below which the response to a field may not be converged. The response to a field didn't converge with the k-points. The DFT code puts the error of ε∞ at 9.5.", "Piezoelectric stress coefficients, with x along a and y in the plane of a and b: e₁₄ = 0.00 and e₃₆ = −0.03 C/m². Strain coefficients, for a free crystal, as calculated but too unsure to count: d₁₄ = −0.1 and d₃₆ = −0.9 pC/N.", "Elastic constants, with the atoms free and no field: C₁₁ = 85.4, C₁₂ = 57.8, C₁₃ = 53.4, C₃₃ = 83.0, C₄₄ = 33.1 and C₆₆ = 35.3 GPa.", "The longitudinal e is largest in size along (x, y, z) = (0.58, 0.58, 0.58), at −0.02 C/m². Of that, +0.72 comes from the electrons with the atoms held, and −0.74 from the atoms' shifts.", "A plate's most nearly longitudinal thickness vibration has a coupling k² of under 0.1%, however the plate is cut. A shear thickness vibration's k² is under 0.1% in any cut.", "In a film that its substrate holds in the plane, the transverse coefficient e₃₁,f, which is the charge on its faces for a stretch in the plane, is up to 0.03 C/m² in size, with the film's normal along c. The harvesting figure e₃₁,f²/ε is under 0.1 GPa.", "In size, the largest longitudinal d is 0.2 pC/N, along (x, y, z) = (0.58, 0.58, 0.58). The largest voltage coefficient g of a plate with electrodes on its faces, which is d over the free crystal's permittivity, both along its normal, is 1.5 mV m/N, along (x, y, z) = (0.58, 0.58, 0.58). The largest shear coefficient of any cut is 0.9 pC/N in size, with the field along c, and the shear in the plane normal to the field. The crystal isn't polar, so an equal pressure on all sides gives no polarisation.", "No total e here reaches 0.1 C/m², and two programs' values can differ by 0.02 C/m², so e and the figures that follow from it are rough.", "A comparison in PBEsol, with a U of 3.9 eV on Mn, on the crystal relaxed again, gave no result. In PBEsol+U the least direct gap is only 0.11 eV, under our limit of 0.3 eV, below which the response to a field may not be converged. That relaxation, and any run in PBEsol with phonons or Berry phases, count in this record's times, but not in its values.", "The remaining notes are on the crystal's structure and ground state.", "Without a U, the gap in r²SCAN of a compound with moments on an open d shell can be several times too narrow."]}, "run_times": {"this_property": ["r²SCAN finite-difference Γ-point phonons with their ground state (16 atoms, 120 k-points, spin-polarised): 19 min on 16 vCPUs (Intel Xeon).", "r²SCAN single point with Berry-phase polarisation, 34 runs (16 atoms, spin-polarised): from 91 s to 6.0 min (both of those: 7×7×7 k-mesh) on 16 vCPUs (Intel Xeon), summing to 2.2 h.", "HSE06 single point (16 atoms, 24 k-points, spin-polarised): 2.0 min on 16 vCPUs (Intel Xeon).", "HSE06 DFPT permittivity and Born charges with their ground state (16 atoms, 24 k-points, spin-polarised): 51 min on 32 vCPUs (Intel Xeon).", "PBEsol+U single point, 6 runs (16 atoms, spin-polarised): from 17 s (25 k-points, light settings) to 36 s (30 k-points) on 4 vCPUs (Intel Xeon), summing to 2.4 min.", "PBEsol+U single point, 3 runs (16 atoms, spin-polarised): from 42 s (120 k-points) to 51 s (160 k-points) on 16 vCPUs (Intel Xeon), summing to 2.3 min.", "PBEsol+U search for the lowest filling of the orbitals, 3 runs (16 atoms, spin-polarised, light settings): from 20 s (12 k-points) to 29 s (15 k-points) on 4 vCPUs (Intel Xeon), summing to 70 s.", "PBEsol+U single point with band energies, 6 runs (16 atoms, 120 k-points, spin-polarised): from 19 s (bands at 5 k-points) to 91 s (bands at 140 k-points) on 16 vCPUs (Intel Xeon), summing to 4.6 min.", "PBEsol+U DFPT permittivity and Born charges with their ground state, 2 runs (16 atoms, spin-polarised): 31 min (120 k-points) and 3.6 h (480 k-points) on 32 vCPUs (Intel Xeon).", "PBEsol+U relaxation (16 atoms, 64 k-points, spin-polarised, 5 steps): 29 s on 16 vCPUs (Intel Xeon).", "Together these used 202 vCPU-hours."]}}